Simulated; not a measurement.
{"formula": "Cs2PrBiS4", "space_group": "P2/m", "property": "effective masses", "method": {"name": "r²SCAN+rVV10 without spin–orbit coupling or phonons, as the bare bands' conductivity masses, averaged over each edge's carriers at 300 K", "program": "Our DFT code and BoltzTraP2 26.3.1", "known_error": "Without spin–orbit coupling, masses in compounds of Tl, Pb, Bi, Po or At can be far off, and in our tests on two lead chalcogenides were about four times the measured ones or more."}, "notes": ["A carrier's mass is the harmonic mean over directions.", "The distance to the next band is the least at one k-point, among the states within 0.1 eV of the edge.", "Spin–orbit coupling on its heavy atoms can change the masses markedly.", "Real 4f levels, which are left out, can lie within the gap, and then take the place of a band edge.", "Coordinates of k are in the reciprocal axes of the conventional cell.", "The remaining notes are on the crystal's structure and ground state.", "Pr is calculated as trivalent, with its 4f electrons held in the core, so their moment and levels are left out. Its PAW file is pslibrary's, regenerated with an added f projector that was set by agreement with VASP.", "Without spin–orbit coupling, the gap in r²SCAN+rVV10 of a compound of Pb, Bi or Po can be far wider than the real one, as it is in PbTe and Bi₂Te₃.", "With spin–orbit coupling a gap in r²SCAN+rVV10 is usually too narrow, so it needn't be nearer the real one than the gap without.", "The ground state's values with spin–orbit coupling are our DFT code's without it, plus the changes that VASP finds in r²SCAN, since our DFT code can't add it with our PAW files that hold 4f electrons in the core."], "caution": "The crystal's structure or ground state is in some doubt; see the notes after the results.", "structure": {"cell": {"a": 7.287, "b": 4.201, "c": 8.4, "beta": 106.74}, "sites": [["Cs", "1a", 0, 0, 0], ["Cs", "1e", 0.5, 0.5, 0], ["Pr", "1f", 0, 0.5, 0.5], ["Bi", "1g", 0.5, 0, 0.5], ["S", "2m", 0.2326, 0, 0.6906], ["S", "2n", 0.2718, 0.5, 0.3092]], "relaxed_in": "r²SCAN+rVV10", "starting_structure": "a calculated one from the Alexandria database"}, "values": {"electron_mass_mₑ": 0.43, "electron_masses_by_direction_mₑ": {"along b": 0.2, "at 15° from [101]": 0.7, "at 6° from [10−1]": 1.7}, "electron_density_of_states_mass_mₑ": 0.58, "effective_density_of_conduction_states_at_300_K_per_cm3": 1.1e+19, "conduction_bottom_at": "zone-boundary point k = (0, 0, 0.5)", "distance_to_the_next_conduction_band_eV": 0.37, "hole_mass_mₑ": 0.68, "hole_masses_by_direction_mₑ": {"along a": 0.3, "normal to the ab plane": 1.6, "along b": 1.9}, "hole_density_of_states_mass_mₑ": 0.87, "effective_density_of_valence_states_at_300_K_per_cm3": 2e+19, "valence_top_at": "zone-boundary point k = (0, 0.5, 0.5)", "distance_to_the_next_valence_band_eV": 0.65}, "ground_state": {"method": "r²SCAN+rVV10", "program": "our DFT code", "energy_above_hull_meV_per_atom": 0, "magnetic_order_without_4f_moments": "none"}, "notes_on_the_results": {"notes": ["The remaining notes are on the crystal's structure and ground state.", "The ground state's band edges weren't searched for again with spin–orbit coupling, so its gap with that may be too wide."]}, "run_times": {"this_property": ["Our DFT code, r²SCAN+rVV10 single point with band energies (8 atoms, 36 k-points, bands at 64 k-points): 14 s on 4 vCPUs (Intel Xeon).", "Our DFT code, r²SCAN+rVV10 single point with band energies, 5 runs (8 atoms, 36 k-points): from 7 s (bands at 141 k-points) to 38 s (bands at 281 k-points) on 16 vCPUs (Intel Xeon), summing to 83 s.", "BoltzTraP2, band interpolation and Boltzmann transport (8 atoms, 3 bands, 703 irreducible k-points): 32 s on 4 vCPUs (AMD EPYC).", "Together these used 25 vCPU-minutes."]}}